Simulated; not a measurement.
{"formula": "GeSi", "space_group": "F-43m", "property": "a dopant's or impurity's charge states, levels and formation energy", "of": {"defect": "Na on Si's site"}, "series": ["Guests on Si's site in GeSi (F-43m)", "Na on Si's site in different crystals"], "results": {"r²SCAN": {"method": {"name": "r²SCAN supercell at one k-point, searched from several starting structures in PBEsol, corrected for its size, and set against HSE06's band edges, with the energies of the states that are stable or nearly so from a larger supercell of 128 atoms at four k-points", "program": "VASP 6.6.1 for the supercells and the alignment of the band edges, and our DFT code for the host's permittivities, gap in HSE06 and competing phases, with our own scripts for the search, the relaxations and the size correction", "known_error": "As it's run here, against 16 measured levels of s and p elements on a site (12 in Si or Ge), this method was 0.09 eV off on average, or 7% of the gap (34% at worst), where guessing mid-gap is 31% off. That passed our mark. It gave no value for 2 more. The tests of the method as it's run here weren't blind: the calculation, and our rules for which values count, were refined after results on those cases had been seen, though nothing was fitted to them. Formation energies were checked only for 8 interstitial 3d metals in Si, and were 0.43 eV (16%) from measured ones on average, and mostly too low.", "formation_energies": "They are VASP's, all raised by 0.04 eV, which is our DFT code's difference from it on single points at a charge of 0, each with its own elements. That is because VASP's PAW files here are lighter."}, "values": {"host_band_gap_in_HSE06_eV": 1.09, "stable_charges": [0, -2], "further_charges_may_be_stable": true, "transition_levels": [{"charges": "0/-2", "above_valence_band_eV": 0.79, "below_conduction_band_eV": 0.3}], "formation_energy_with_fermi_level_at_valence_band_top_eV": {"0": 3.55, "-1": 4.39, "-2": 5.13, "-3": 6.3}, "formation_energy_with_fermi_level_in_mid_gap_eV": 3.55, "growth_for_these_energies": {"favours_the_defect": "most", "chemical_potentials_from_elements_at_0_K_eV": {"Na": -0.42, "Si": 0.0}, "in_equilibrium_with": ["the phases into which the crystal would decompose, in its place", "elemental Ge", "elemental Si", "solid NaGe from the Materials Project"]}, "unpaired_electrons": {"0": 1, "-2": 1}}, "bader_charges": {"method": "Bader's partition of r²SCAN's density in our DFT code, on VASP's structures and spins, in units of e. They are usually much smaller than formal charges.", "by_the_cell's_charge": {"+1": {"guest": 0.79, "atom_that_it_replaces": 0.34, "nearest_neighbours": [{"element": "Ge", "count": 4, "mean_charge": -0.47, "in_the_perfect_crystal": -0.34}, {"element": "Si", "count": 2, "mean_charge": 0.29, "in_the_perfect_crystal": 0.34}]}, "0": {"guest": 0.79, "atom_that_it_replaces": 0.34, "nearest_neighbours": [{"element": "Ge", "count": 4, "mean_charge": -0.48, "in_the_perfect_crystal": -0.34}, {"element": "Si", "count": 2, "mean_charge": 0.28, "in_the_perfect_crystal": 0.34}]}, "−2": {"guest": 0.79, "atom_that_it_replaces": 0.34, "nearest_neighbours": [{"element": "Ge", "count": 4, "mean_charge": -0.38, "in_the_perfect_crystal": -0.34}, {"element": "Si", "count": 2, "in_the_perfect_crystal": 0.34}]}}}, "second_code": {"method": "Our DFT code repeated the stable states in r²SCAN as single points on VASP's structures and spins, with its own PAW files and its own energies of the elements. It then searched each for a lower electronic state, with the spin free and the atoms held. The structures, the band edges, any change in a larger supercell and any hydrogen-like estimate are taken from the first calculation, so those aren't checked.", "levels_above_valence_band": {"(0/−2)": {"VASP_eV": 0.79, "dft_eV": 0.79, "difference_as_percent_of_the_gap": -0.4}}, "formation_energy_from_the_elements_in_mid_gap": {"VASP_eV": 3.09, "dft_eV": 3.13, "difference_as_percent": 1.2}, "search_by_charge": {"+1": "It found no state more than 0.05 eV lower.", "0": "It found no state more than 0.05 eV lower.", "−2": "It found no state more than 0.05 eV lower."}}, "g0w0": {"method": "Our DFT code ran G₀W₀ from r²SCAN, without spin–orbit coupling, on the host's own cell, with a k-mesh of 4×4×4, and on the defect's closed shells, with the supercell's 54 sites and one k-point. A closed shell's quasiparticle gives the level with the atoms held, and our own code corrects that for the cell's size, taking its charge as a point. VASP's energy of the relaxation that follows is added where an electron leaves, and subtracted where one arrives. A level that takes several electrons at once is the mean of its steps. These levels weren't converged in the cell's size or checked against measurements, and a d or f level can depend strongly on the functional from which G₀W₀ starts.", "host's_gap_eV": 1.18, "levels": {"(0/−2)": {"r²SCAN's_level_as_percent_of_HSE06's_gap": 72, "G₀W₀'s_level_above_its_valence_band_eV": 0.9, "as_percent_of_its_gap": 76, "steps": [{"from_charge": -1, "to_charge": 0, "G₀W₀'s_level_with_the_atoms_held_eV": 0.6, "r²SCAN's_relaxation_energy_eV": 0.23, "change_in_a_larger_supercell_eV": 0.13}, {"from_charge": -1, "to_charge": -2, "G₀W₀'s_level_with_the_atoms_held_eV": 1.43, "r²SCAN's_relaxation_energy_eV": 0.24, "change_in_a_larger_supercell_eV": -0.36}]}}}}, "HSE06": {"method": {"name": "HSE06 supercell at one k-point, with the atoms relaxed from where r²SCAN left them after a search in PBEsol, and corrected for its size, with r²SCAN's changes of energy in a larger supercell of 128 atoms at four k-points", "program": "Our DFT code, after the semilocal runs in VASP 6.6.1, with our own scripts for the search, the relaxations and the size correction", "known_error": "As it's run here, against 18 measured levels of s and p elements on a site (13 in Si or Ge), this method was 0.08 eV off on average, or 9% of the gap (36% at worst), and mostly too high, where guessing mid-gap is 32% off. That passed our mark. The tests of the method as it's run here weren't blind: the calculation, and our rules for which values count, were refined after results on those cases had been seen, though nothing was fitted to them."}, "values": {"host_band_gap_eV": 1.09, "stable_charges": [1, 0, -2, -3], "further_charges_may_be_stable": true, "transition_levels": [{"charges": "+1/0", "above_valence_band_eV": 0.35, "below_conduction_band_eV": 0.74}, {"charges": "0/-2", "above_valence_band_eV": 0.74, "below_conduction_band_eV": 0.35}, {"charges": "-2/-3", "above_valence_band_eV": 1.09, "below_conduction_band_eV": 0.0}]}}, "DD-RSH-CAM": {"method": {"name": "DD-RSH-CAM supercell at one k-point, with the atoms relaxed from where r²SCAN left them after a search in PBEsol, and corrected for its size, with r²SCAN's changes of energy in a larger supercell of 128 atoms at four k-points", "program": "Our DFT code, after the semilocal runs in VASP 6.6.1, with our own scripts for the search, the relaxations and the size correction", "known_error": "As it's run here, against 16 measured levels of s and p elements on a site (13 in Si or Ge), this method was 0.10 eV off on average, or 10% of the gap (42% at worst), and mostly too high, where guessing mid-gap is 31% off. That passed our mark. It gave no value for 2 more. The tests of the method as it's run here weren't blind: the calculation, and our rules for which values count, were refined after results on those cases had been seen, though nothing was fitted to them."}, "values": {"host_band_gap_eV": 1.01, "stable_charges": [1, 0, -2], "further_charges_may_be_stable": true, "transition_levels": [{"charges": "+1/0", "above_valence_band_eV": 0.32, "below_conduction_band_eV": 0.68}, {"charges": "0/-2", "above_valence_band_eV": 0.7, "below_conduction_band_eV": 0.31}]}}}, "formation_energy_from_the_elements_in_mid_gap": {"about": "The guest comes from its element at 0 K, and any atom that it replaces returns to its own, so no compound limits their chemical potentials. The Fermi level is in the middle of HSE06's gap, and each method has its own lowest charge there. The elements have r²SCAN's structures and magnetic orders in each method, but for weak moments and moves worth under 0.05 eV, and any change that r²SCAN found in a larger supercell is added in each. Unless it's noted otherwise, the r²SCAN and rev-vdW-DF2 values are VASP's, shifted by our DFT code's difference from it on single points in r²SCAN. The HSE06 value comes from the same code and supercells as its levels, with no dispersion forces. The rev-vdW-DF2 value comes from single points in VASP on r²SCAN's structures and spins, at each charge within 0.5 eV of the lowest in r²SCAN. HSE06's and rev-vdW-DF2's formation energies haven't been checked against measurements.", "r²SCAN": {"program": "VASP, shifted towards our DFT code", "charge": 0, "energy_eV": 3.13}, "HSE06": {"program": "our DFT code", "charge": 0, "energy_eV": 3.48, "by_charge_with_fermi_level_at_valence_band_top_eV": {"+1": 3.13, "0": 3.48, "−2": 4.97, "−3": 6.07}}, "rev-vdW-DF2": {"program": "VASP, shifted towards our DFT code", "charge": 0, "energy_eV": 2.71}, "agreement": {"on_the_sign": "they agree", "spread_eV": 0.77, "spread_as_percent_of_the_mean_size": 25}}, "explaining_quantities": {"about": "These are for the first supercell, and the charges that came out stable, except those whose energy is only an estimate. Each functional relaxes from the last one's structure, and stops once it's predicted to gain under 8 meV more (16 in r²SCAN, after its first step), so distances may be a few hundredths of an Å off its own minimum, or still the last one's. One k-point can split bonds that should be equal, by as much as 6% for a soft centre in a narrow gap, and so a splitting of that size doesn't show a real distortion. A guest's move off its site may be false too. Orbitals are Kohn–Sham ones at the supercell's one k-point, which misses the band edges, and count from that functional's own valence-band top with no correction for the cell's charge, so they aren't transition levels. The nearest atoms needn't all be bonded.", "host_band_edges_on_r²SCAN's_structure_with_the_mean_potentials_aligned": {"r²SCAN": {"valence_band_top_eV": 0.0, "conduction_band_bottom_eV": 0.78}, "HSE06": {"valence_band_top_eV": -0.21, "conduction_band_bottom_eV": 0.89}}, "r²SCAN": {"moments_and_shares": "within VASP's atomic spheres", "nearest_atoms_of_the_replaced_atom_Å": {"Ge": [2.4, 2.4, 2.41, 2.4]}, "by_charge": {"+1": {"is_settled": false, "nearest_atoms_Å": {"Ge": [2.65, 2.65, 2.8, 2.94], "Si": [3.22, 3.23]}, "guest_off_its_site_Å": 1.03, "largest_move_of_a_host_atom_Å": 0.66, "the_cell's_moment_μB": 0, "highest_filled_orbital": {"eV": -0.38, "percent_on_the_guest": 1}, "lowest_empty_orbital": {"eV": 0.33, "percent_on_the_guest": 2}}, "0": {"nearest_atoms_Å": {"Ge": [2.64, 2.64, 2.75, 2.9]}, "largest_move_of_a_host_atom_Å": 0.66, "the_cell's_moment_μB": 1, "moment_on_the_guest_μB": 0.01, "highest_filled_orbital": {"percent_on_the_guest": 2}, "lowest_empty_orbital": {"eV": 0.49, "percent_on_the_guest": 2}}, "-2": {"nearest_atoms_Å": {"Ge": [2.65, 2.73, 2.76, 2.76], "Si": [3.12, 3.13]}, "guest_off_its_site_Å": 1.11, "largest_move_of_a_host_atom_Å": 1.29, "the_cell's_moment_μB": 1, "moment_on_the_guest_μB": 0.01, "highest_filled_orbital": {"eV": 0.34, "percent_on_the_guest": 1}, "lowest_empty_orbital": {"eV": 0.68, "percent_on_the_guest": 1}}}}, "HSE06": {"moments_and_shares": "Hirshfeld's and Voronoi's, in our DFT code", "nearest_atoms_of_the_replaced_atom_Å": {"Ge": [2.4, 2.4, 2.41, 2.4]}, "by_charge": {"+1": {"nearest_atoms_Å": {"Ge": [2.66, 2.66, 2.8, 2.93], "Si": [3.24, 3.24]}, "guest_off_its_site_Å": 1.0, "largest_move_of_a_host_atom_Å": 0.66, "the_cell's_moment_μB": 0, "highest_filled_orbital": {"eV": -0.38, "percent_on_the_guest": 5}, "lowest_empty_orbital": {"eV": 0.64, "percent_on_the_guest": 6}}, "0": {"nearest_atoms_Å": {"Ge": [2.64, 2.64, 2.75, 2.88]}, "largest_move_of_a_host_atom_Å": 0.66, "the_cell's_moment_μB": 1, "moment_on_the_guest_μB": 0.05, "highest_filled_orbital": {"eV": 0.2, "percent_on_the_guest": 6}, "lowest_empty_orbital": {"eV": 0.79, "percent_on_the_guest": 6}}, "-2": {"nearest_atoms_Å": {"Ge": [2.66, 2.73, 2.75, 2.75], "Si": [3.13, 3.14]}, "largest_move_of_a_host_atom_Å": 1.29, "the_cell's_moment_μB": 1, "moment_on_the_guest_μB": 0.04, "highest_filled_orbital": {"eV": 0.34, "percent_on_the_guest": 4}, "lowest_empty_orbital": {"eV": 0.96, "percent_on_the_guest": 5}}, "-3": {"nearest_atoms_Å": {"Ge": [2.65, 2.72, 2.73], "Si": [3.09, 3.14, 3.17]}, "guest_off_its_site_Å": 1.16, "largest_move_of_a_host_atom_Å": 1.4, "the_cell's_moment_μB": 0, "highest_filled_orbital": {"eV": 0.28, "percent_on_the_guest": 4}, "lowest_empty_orbital": {"eV": 1.61, "percent_on_the_guest": 1}}}}, "DD-RSH-CAM": {"moments_and_shares": "Hirshfeld's and Voronoi's, in our DFT code", "nearest_atoms_of_the_replaced_atom_Å": {"Ge": [2.4, 2.4, 2.41, 2.4]}, "by_charge": {"+1": {"nearest_atoms_Å": {"Ge": [2.66, 2.66, 2.79, 2.91], "Si": [3.23, 3.23]}, "guest_off_its_site_Å": 1.01, "largest_move_of_a_host_atom_Å": 0.66, "the_cell's_moment_μB": 0, "highest_filled_orbital": {"eV": -0.41, "percent_on_the_guest": 4}, "lowest_empty_orbital": {"eV": 0.62, "percent_on_the_guest": 6}}, "0": {"nearest_atoms_Å": {"Ge": [2.64, 2.64, 2.75, 2.87]}, "largest_move_of_a_host_atom_Å": 0.66, "the_cell's_moment_μB": 1, "moment_on_the_guest_μB": 0.05, "highest_filled_orbital": {"percent_on_the_guest": 6}, "lowest_empty_orbital": {"eV": 0.75, "percent_on_the_guest": 6}}, "-2": {"nearest_atoms_Å": {"Ge": [2.66, 2.72, 2.74, 2.75], "Si": [3.11, 3.12]}, "guest_off_its_site_Å": 1.12, "largest_move_of_a_host_atom_Å": 1.3, "the_cell's_moment_μB": 1, "moment_on_the_guest_μB": 0.03, "highest_filled_orbital": {"eV": 0.3, "percent_on_the_guest": 4}, "lowest_empty_orbital": {"eV": 0.91, "percent_on_the_guest": 5}}}}}, "structure": {"host": {"relaxed_in": "r²SCAN", "relaxed_by": "our DFT code", "cell": {"a": 5.547}, "sites": [["Ge", "4a", 0, 0, 0], ["Si", "4c", 0.25, 0.25, 0.25]], "starting_structure": "a calculated one from the Materials Project"}, "defect_in_r²SCAN": {"supercell_vectors_Å": [[-8.32, 0.0, 8.32], [0.0, 8.32, 8.32], [-8.32, 8.32, 0.0]], "the_16_nearest_atoms_from_the_guest_by_charge_Å": {"+1, not settled": [["Ge", -1.56, 0.74, 2.01], ["Ge", 2.01, 0.74, -1.56], ["Ge", -1.05, -2.37, -1.05], ["Ge", 1.36, -2.22, 1.36], ["Si", -2.64, 1.84, 0.21], ["Si", 0.22, 1.84, -2.64], ["Ge", -1.14, 3.17, -1.14], ["Si", 3.06, 1.82, 0.25], ["Si", 0.24, 1.82, 3.06], ["Si", -2.5, -1.06, -2.5], ["Ge", 1.59, 3.17, 1.59], ["Ge", -3.93, 0.36, -1.17], ["Ge", -1.17, 0.36, -3.93], ["Si", -2.61, -1.06, 3.06], ["Si", 3.06, -1.06, -2.61], ["Si", 2.89, -1.05, 2.89]], "0": [["Ge", -1.6, 0.64, 1.99], ["Ge", 1.99, 0.64, -1.61], ["Ge", -1.01, -2.35, -1.02], ["Ge", 1.31, -2.23, 1.31], ["Si", -2.68, 1.76, 0.19], ["Si", 0.2, 1.76, -2.68], ["Ge", -1.17, 3.07, -1.18], ["Si", 0.2, 1.75, 3.04], ["Si", 3.04, 1.74, 0.19], ["Si", -2.51, -1.15, -2.51], ["Ge", 1.56, 3.07, 1.55], ["Ge", -3.95, 0.28, -1.21], ["Ge", -1.2, 0.28, -3.96], ["Si", -2.65, -1.15, 3.02], ["Si", 3.03, -1.15, -2.65], ["Si", 2.87, -1.15, 2.87]], "-2": [["Ge", 1.67, 1.22, -1.66], ["Ge", -1.9, 0.48, 1.91], ["Ge", -1.63, -2.1, -0.73], ["Ge", 0.72, -2.1, 1.64], ["Si", -0.49, 1.96, -2.37], ["Si", 2.38, 1.97, 0.5], ["Si", 2.3, -0.98, -2.3], ["Si", -3.26, 1.87, 0.51], ["Si", -0.51, 1.88, 3.27], ["Ge", -1.87, 3.25, -0.89], ["Ge", 0.89, 3.26, 1.88], ["Si", 2.23, -0.98, 3.18], ["Si", -3.18, -0.99, -2.23], ["Ge", -1.88, 0.47, -3.66], ["Ge", 3.66, 0.48, 1.88], ["Si", 2.24, -3.62, 0.53]]}}}, "notes": {"on all the methods": ["Charges from +1 to −3 were calculated, in a supercell of 54 atoms whose images lie 11.8 Å apart. There, at one mean-value k-point, away from Γ, VASP relaxed 88 defect structures with PBEsol, and then, with r²SCAN, the best at each charge that the defect held. A relaxation stops, often at its first step in the second functional, once it is predicted to gain under 4 meV more in the first or 8 meV in the second (16 after its first step), and that gain is counted. One that runs out of steps may have up to 50 meV left. The size correction (after Kumagai and Oba) uses a static permittivity of 13.0. Of the structures in PBEsol, 60 began from random distortions, at charges of +1, 0, −1, −2 and −3. Where PBEsol left other forms near the best there, the lowest few were relaxed in r²SCAN too. Last, five in PBEsol began from the best structure of a nearby charge. That stage, with its finds carried to nearby charges, lowered the first supercell's own state by 0.12 eV at −1. Since the first supercell's size can decide between close structures, eleven more of them, at charges of +1, 0, −1 and −2, were relaxed in r²SCAN in a larger one too. No clearly lower state came of that.", "This Na has no valence electron left to give once the defect's charge is −3, so at +1 the further holes are on the host's atoms.", "Only the nearest neighbours are listed, so longer bonds may be left out.", "Every value leaves out spin–orbit coupling, which in r²SCAN narrows the host's gap by 0.06 eV (7%).", "The host was relaxed with its symmetry kept. On a coarser k-mesh that both codes took, VASP's gap with the supercell's PAW files differs from our DFT code's in HSE06 by +0.009 eV (+0.9%), and in DD-RSH-CAM by +0.058 eV (+5.8%). The conduction-band bottom is set by our DFT code's gap, so depths below it from VASP's cells would change by as much against VASP's own.", "DD-RSH-CAM's share of exact exchange comes from the electronic permittivity in r²SCAN, and wasn't made self-consistent. Fitted to the screening in the random-phase approximation on r²SCAN's bands, its inverse range is 1.22 Å⁻¹.", "The search can still miss a lower structure. In 91 settled defects of a random sample, twelve further random starting structures at each charge that they held lowered the least energy at some Fermi level by over 0.1 eV in 11, in r²SCAN's first supercell. The median of those falls was 0.4 eV (17% of the gap), and the largest 1.9 eV. Counting unstable charges too, 27 of 424 states fell by over 0.1 eV. This record's values include no such further random structures.", "At a charge of −1, the stage with random starts replaced the search's earlier state, for a gain of under 0.5 eV. That earlier state may not have gone on to any larger supercell or hybrid, where it could be the lower. ", "To scale any error here, 0.1 eV is 9.1% of this crystal's gap in HSE06. The tests and other runs of ours that the methods' notes cite mostly used earlier builds of the programs."], "on r²SCAN": ["Aligned by the mean electrostatic potential, HSE06's valence-band top lies 0.21 eV below r²SCAN's, and its conduction-band bottom 0.11 eV above r²SCAN's, whose gap is 0.78 eV with the supercell's settings. Unless it is said below, a deep level stays put while those edges move, so its depth changes by that edge's shift.", "With r²SCAN, VASP also relaxed the states that are stable or nearly so in a larger supercell, of 128 atoms whose images lie 15.7 Å apart, and corrected them likewise. That changed their energies by +0.42 eV at +1, +0.45 eV at 0, +0.58 eV at −1, +0.21 eV at −2 and +0.17 eV at −3. In that cell they and the perfect crystal were last relaxed with four k-points in place of one, which by itself changed their energies by up to 0.27 eV. The results include those changes, while the structures and the relaxation that follows a capture are the first cell's. Any other charge takes the change of the nearest one that was repeated. Counting from the valence-band top, the first cell alone gave (+1/0) at 0.34 eV; (0/−1) at 0.71 eV. Not all of that is settled. A still larger cell might move (0/−2) and the formation energy by up to as much again, either way.", "The level (0/−2) takes more than one electron at once, but there the charge −1 lies 0.06 eV higher, so near that a negative U isn't shown.", "At a charge of −2, with one unpaired electron and 43% of the atoms' spin on two Ge, it has 4 Ge at 2.65 to 2.76 Å and 2 Si at 3.12 Å, where Si had 4 Ge at 2.40 Å, and lies 1.1 Å off the site, and one Ge atom has moved 1.3 Å away from the defect's site.", "These energies put the crystal 14 meV per atom above its competing phases of other formulas, which is within the functional's error, so it is taken as level with them, which narrows the chemical potentials' range or fixes them.", "At a charge of +1 the defect can capture an electron from the conduction-band bottom, which frees 0.73 eV. Its luminescence isn't settled, since its level (+1/0) turns on whether one of its orbitals moves with a band edge, which is in doubt, so these numbers are only for information. The atoms then move, by 1.6 amu^½ Å in mass-weighted distance, and give 0.09 eV to phonons, so the emission peaks at 0.64 eV. By the forces that set off that motion, the phonons' mean energy is 34 meV, and so the Huang–Rhys factor is 2.7. That makes the band 0.13 eV wide at half its height in the cold, and 0.17 eV at 300 K. The two states' parabolas cross 1.1 eV up, which is the classical barrier to capture without light. Any error in HSE06's gap passes into these energies.", "The energy at a charge of +1 turns on whether one of its orbitals shifts with a band edge from r²SCAN to HSE06, so neither that nor its levels are settled. Whether a charge more positive than 0 is stable isn't known, since that turns on an energy that this method can't give.", "These numbers aren't settled, and are only for information. With the Fermi level at the valence-band top, the formation energy came out at 3.18 eV at a charge of +1. Counted from the valence-band top, the runs put the level (+1/0) at 0.37 eV.", "The chemical potentials rest on energies at 0 K in r²SCAN, by our DFT code, of the elements, the host and any competing phases, each relaxed within its symmetry and searched for lower magnetic states in small cells. Those phases were picked from lists of known and predicted crystals by earlier calculations and learned potentials' estimates, so one may have been missed. Unmeasured cells that seem to be only the host with a little of the guest weren't counted.", "At a charge of −1 the larger supercell changed the energy by far more than is usual, so the two cells may have relaxed to different structures, and the energies and levels there are less sure."], "on HSE06": ["Our DFT code then relaxed the perfect cell and six of the defect's structures in HSE06, on the same lattice. The perfect cell's atoms hardly moved. The valence-band top is the perfect cell's highest level, moved by HSE06's step from its k-point to the true top, and the gap of 1.1 eV is HSE06's by our DFT code.", "At each structure's end our DFT code searched for a lower electronic state, with the net spin free. The atoms were held in that search, so it can miss a state that is lower only once they have moved. For the states that count it found none more than 0.03 eV lower.", "With r²SCAN, VASP also relaxed the states that are stable or nearly so in a larger supercell, of 128 atoms whose images lie 15.7 Å apart, and corrected them likewise. That changed their energies by +0.42 eV at +1, +0.45 eV at 0, +0.58 eV at −1, +0.21 eV at −2 and +0.17 eV at −3. In that cell they and the perfect crystal were last relaxed with four k-points in place of one, which by itself changed their energies by up to 0.27 eV. HSE06 wasn't run in that cell, and its energies at those charges are given the same changes. A still larger cell might move a level by up to as much again, either way. Any other charge takes the change of the nearest one that was repeated.", "As the Fermi level rises through the gap, the defect's charge goes from +1 to 0, then −2, then −3. (+1/0) lies 0.35 eV above the valence-band top and 0.74 eV below the conduction-band bottom. (0/−2) lies 0.74 eV above the valence-band top and 0.35 eV below the conduction-band bottom.", "Counting from the valence-band top, the study from r²SCAN's energies, in the same gap, has (+1/0) at 0.37 eV; (0/−2) at 0.79 eV. Not all of that study's levels are settled.", "At a charge of −3, it has 4 Ge at 2.65 to 2.73 Å and 3 Si at 3.09 to 3.17 Å, where Si had 4 Ge at 2.40 Å, and lies 1.2 Å off the site, and one Ge atom has moved 1.4 Å away from the defect's site. At a charge of −2, with one unpaired electron, it has 4 Ge at 2.66 to 2.75 Å and 2 Si at 3.13 Å, where Si had 4 Ge at 2.40 Å, and lies 1.1 Å off the site, and one Ge atom has moved 1.3 Å away from the defect's site. At a charge of 0, with one unpaired electron and 48% of the atoms' spin on three Ge, it has 4 Ge at 2.64 to 2.88 Å, where Si had 4 Ge at 2.40 Å, and lies 1.1 Å off the site. At a charge of +1, it has 4 Ge at 2.66 to 2.93 Å and 2 Si at 3.24 Å, where Si had 4 Ge at 2.40 Å, and lies 1.0 Å off the site.", "The defect's own relaxation in HSE06 gained 0.02 eV at +1, 0.01 eV at 0, 0.01 eV at −1, 0.00 eV at −2 and 0.01 eV at −3.", "The following capture's numbers are only for information, and aren't settled, since one of its two states isn't counted as stable. At a charge of −2 the defect can capture a hole from the valence-band top, which frees 0.68 eV. The atoms then move, by 5.0 amu^½ Å in mass-weighted distance, and give 0.26 eV to phonons, so the emission peaks at 0.42 eV. By the forces that set off that motion, the phonons' mean energy is 20 meV, and so the Huang–Rhys factor is 13. That makes the band 0.17 eV wide at half its height in the cold, and 0.28 eV at 300 K. The two states' parabolas cross 0.17 eV up, which is the classical barrier to capture without light. Any error in HSE06's gap passes into these energies. This capture is at the level (−1/−2), 0.68 eV above the valence-band top and 0.42 eV below the conduction-band bottom. That isn't among the levels above, since the state at a charge of −1 misses being stable by 0.07 eV where it comes nearest. In that state, it has 4 Ge at 2.66 to 2.81 Å and 2 Si at 3.19 Å, where Si had 4 Ge at 2.40 Å, and lies 1.2 Å off the site, and one Ge atom has moved 1.0 Å away from the defect's site, and two Ge have formed a bond of 2.84 Å.", "That near the conduction-band bottom, and at so high a charge, (−2/−3) may not lie in the gap at all, given the error of the correction for the cell's size.", "At a charge of −1 the larger supercell changed the energy by far more than is usual, so the two cells may have relaxed to different structures, and the energies and levels there are less sure. The capture's numbers may then be far off, since its energy includes that change, and its relaxation is the first cell's."], "on DD-RSH-CAM": ["Our DFT code then relaxed the perfect cell and six of the defect's structures in DD-RSH-CAM, on the same lattice. The perfect cell's atoms hardly moved. The valence-band top is the perfect cell's highest level, moved by DD-RSH-CAM's step from its k-point to the true top, and the gap of 1.0 eV is DD-RSH-CAM's by our DFT code. DD-RSH-CAM's share of exact exchange falls from 100% at short range to 8% at long range, which is the inverse of the crystal's electronic permittivity, and is half way between at 0.4 Å.", "At each structure's end our DFT code searched for a lower electronic state, with the net spin free. The atoms were held in that search, so it can miss a state that is lower only once they have moved. For the states that count it found none more than 0.03 eV lower.", "With r²SCAN, VASP also relaxed the states that are stable or nearly so in a larger supercell, of 128 atoms whose images lie 15.7 Å apart, and corrected them likewise. That changed their energies by +0.42 eV at +1, +0.45 eV at 0, +0.58 eV at −1, +0.21 eV at −2 and +0.17 eV at −3. In that cell they and the perfect crystal were last relaxed with four k-points in place of one, which by itself changed their energies by up to 0.27 eV. DD-RSH-CAM wasn't run in that cell, and its energies at those charges are given the same changes. A still larger cell might move a level by up to as much again, either way. Any other charge takes the change of the nearest one that was repeated.", "As the Fermi level rises through the gap, the defect's charge goes from +1 to 0, then −2. (+1/0) lies 0.32 eV above the valence-band top and 0.68 eV below the conduction-band bottom. (0/−2) lies 0.70 eV above the valence-band top and 0.31 eV below the conduction-band bottom. It takes more than one electron at once, but there the charge −1 lies 0.04 eV higher, so near that a negative U isn't shown.", "Counting from the valence-band top, the study from r²SCAN's energies, in HSE06's gap of 1.1 eV, has (+1/0) at 0.37 eV; (0/−2) at 0.79 eV. That puts (+1/0) 0.73 eV and (0/−2) 0.30 eV below HSE06's conduction-band bottom. Not all of that study's levels are settled.", "At a charge of −2, with one unpaired electron, it has 4 Ge at 2.66 to 2.75 Å and 2 Si at 3.12 Å, where Si had 4 Ge at 2.40 Å, and lies 1.1 Å off the site, and one Ge atom has moved 1.3 Å away from the defect's site.", "The defect's own relaxation in DD-RSH-CAM gained 0.01 eV at +1, 0.02 eV at 0, 0.01 eV at −1, 0.01 eV at −2 and 0.01 eV at −3.", "The following capture's numbers are only for information, and aren't settled, since one of its two states isn't counted as stable. At a charge of −2 the defect can capture a hole from the valence-band top, which frees 0.65 eV. The atoms then move, by 5.1 amu^½ Å in mass-weighted distance, and give 0.25 eV to phonons, so the emission peaks at 0.41 eV. By the forces that set off that motion, the phonons' mean energy is 20 meV, and so the Huang–Rhys factor is 12. That makes the band 0.17 eV wide at half its height in the cold, and 0.27 eV at 300 K. The two states' parabolas cross 0.17 eV up, which is the classical barrier to capture without light. Any error in DD-RSH-CAM's gap passes into these energies. This capture is at the level (−1/−2), 0.65 eV above the valence-band top and 0.35 eV below the conduction-band bottom. That isn't among the levels above, since the state at a charge of −1 misses being stable by 0.04 eV where it comes nearest. In that state, it has 4 Ge at 2.66 to 2.81 Å and 2 Si at 3.18 Å, where Si had 4 Ge at 2.40 Å, and lies 1.2 Å off the site, and one Ge atom has moved 1.0 Å away from the defect's site, and two Ge have formed a bond of 2.83 Å.", "At a charge of −1 the larger supercell changed the energy by far more than is usual, so the two cells may have relaxed to different structures, and the energies and levels there are less sure. The capture's numbers may then be far off, since its energy includes that change, and its relaxation is the first cell's."]}, "run_times": ["HSE06 single point, with a search for lower states, in our DFT code (54 atoms): 113 s on 8 vCPUs (AMD EPYC).", "HSE06 relaxation, with a search for lower states, in our DFT code, 2 runs (54 atoms): 66 to 191 s each on 8 vCPUs (AMD EPYC).", "HSE06 band edges of the host in our DFT code (2 atoms): 5 s on 16 vCPUs (AMD EPYC).", "HSE06 relaxation, with a search for lower states, in our DFT code, 5 runs (54 atoms): 13 to 26 s each on one H200.", "DD-RSH-CAM single point, with a search for lower states, in our DFT code (54 atoms): 104 s on 8 vCPUs (AMD EPYC).", "DD-RSH-CAM relaxation, with a search for lower states, in our DFT code (54 atoms): 64 s on 8 vCPUs (AMD EPYC).", "DD-RSH-CAM band edges of the host in our DFT code (2 atoms): 7 s on 16 vCPUs (AMD EPYC).", "DD-RSH-CAM relaxation, with a search for lower states, in our DFT code, 6 runs (54 atoms): 19 to 47 s each on one H200.", "HSE06 single point, with a search for lower states, in our DFT code (54 atoms): 8 s on one H200.", "DD-RSH-CAM single point, with a search for lower states, in our DFT code (54 atoms): 16 s on one H200.", "HSE06 single point of a reference in our DFT code, 2 runs (1 to 2 atoms): 7 to 14 s each on 8 vCPUs (AMD EPYC).", "r²SCAN single point, with a search for lower states, in our DFT code, 4 runs (54 atoms): 35 to 79 s each on 8 vCPUs (AMD EPYC).", "r²SCAN single point of a reference in our DFT code, 2 runs (1 to 2 atoms): 2 to 6 s each on 8 vCPUs (AMD EPYC).", "G₀W₀ of the host in our DFT code (2 atoms): 7 s on 16 vCPUs (AMD EPYC).", "G₀W₀ of a doped supercell in our DFT code (54 atoms): 83 s on 16 vCPUs (AMD EPYC)."]}